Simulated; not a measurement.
{"formula": "Ca3Pd2Sn7", "space_group": "Cmmm", "property": "Mössbauer parameters", "of": {"nucleus": "119Sn"}, "method": {"name": "r²SCAN", "program": "dft", "known_error": "In our tests its isomer shifts missed 27 measured ones by 0.12 mm/s on average, and its splittings were typically a quarter off, and too large for tin(II)."}, "notes": ["The parameters are for atoms at rest. Velocities are for the γ ray of 23.87 keV. The splitting has the sign of eQVzz, for the excited level's tabulated quadrupole moment Q of −132 mb (Stone, IAEA, INDC(NDS)-0833, 2021). A site's number counts its element's sites in the structure's order.", "The isomer shift is against CaSnO₃ or SnO₂, from the density at the nucleus by a straight line that is fitted to the measured shifts of 27 sites. How well it ranks similar crystals hasn't been tested.", "Spin–orbit coupling is left out, which can move the gradients at and beside Sn. In our tests it moved some heavy elements' by next to nothing, and Bi's in Bi₂Se₃ by over half.", "The remaining notes are on the crystal's structure and ground state.", "r²SCAN puts grey tin, the reference for Sn, about 0.1 eV per atom too far below white tin, the metal (against the real difference in Mehl et al., arXiv:2010.07168). So a metal's formation energy can be about 0.1 eV too high for each Sn atom, as our fit to measured intermetallics also finds, with a wide scatter. That changes its energy above the hull only where elemental Sn is a competing phase."], "values": {"sites": {"Sn1": {"isomer_shift_mm_per_s": 2.56, "quadrupole_splitting_mm_per_s": -1.0, "Vzz_1e21_V_per_m2": 12.1, "asymmetry": 0.07, "Vzz_axis": "along b"}, "Sn2": {"isomer_shift_mm_per_s": 1.95, "quadrupole_splitting_mm_per_s": -0.78, "Vzz_1e21_V_per_m2": 8.73, "asymmetry": 0.68, "Vzz_axis": "along a"}, "Sn3": {"isomer_shift_mm_per_s": 2.25, "quadrupole_splitting_mm_per_s": -1.46, "Vzz_1e21_V_per_m2": 17.6, "asymmetry": 0.18, "Vzz_axis": "along c"}, "Sn4": {"isomer_shift_mm_per_s": 2.22, "quadrupole_splitting_mm_per_s": -1.23, "Vzz_1e21_V_per_m2": 14.6, "asymmetry": 0.28, "Vzz_axis": "along a"}}, "mean_isomer_shift_mm_per_s": 2.2}, "structure": {"cell": {"a": 4.594, "b": 28.696, "c": 4.665}, "sites": [["Ca", "2a", 0, 0, 0], ["Ca", "4j", 0, 0.3198, 0.5], ["Pd", "4i", 0, 0.131, 0], ["Sn", "2c", 0.5, 0, 0.5], ["Sn", "4i", 0, 0.221, 0], ["Sn", "4i", 0, 0.4163, 0], ["Sn", "4j", 0, 0.0846, 0.5]], "relaxed_in": "r²SCAN", "starting_structure": "a calculated one from the Alexandria database"}, "ground_state": {"method": "r²SCAN", "program": "dft", "energy_above_hull_meV_per_atom": 54, "magnetic_order": "none"}, "notes_on_the_results": {"notes": ["At Sn1, a coarser mesh of k-points changes the quadrupole splitting by 0.07 mm/s.", "By Löwdin's projections, Sn1's valence shell holds 1.56 s and 2.53 p electrons, of which the p orbital along the axis of Vzz holds 0.73 electrons, and the two across it 0.90 each on average; Sn3's valence shell holds 1.50 s and 2.70 p electrons, of which the p orbital along the axis of Vzz holds 0.77 electrons, and the two across it 0.97 each on average; Sn4's valence shell holds 1.50 s and 2.70 p electrons, of which the p orbital along the axis of Vzz holds 0.79 electrons, and the two across it 0.95 each on average. These counts move charge from anions to cations, so they compare only between sites with like neighbours, and to about 0.03 electron. In our tests an imbalance of under 0.2 electron followed the gradient poorly. In a few test crystals an s electron was worth about +3.6 mm/s of shift, and a p electron −0.4."]}, "run_times": {"this_property": ["r²SCAN single point with electric field gradients, 2 runs (12 atoms): 12 s (432 k-points) and 20 s (630 k-points) on 16 vCPUs (AMD EPYC).", "r²SCAN single point (12 atoms, 432 k-points): 18 s on 16 vCPUs (AMD EPYC).", "Together these used 13 vCPU-minutes."]}}